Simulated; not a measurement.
{"formula": "Ba2PtAuAs2", "space_group": "P-6m2", "property": "electric field gradients and quadrupole couplings", "method": {"name": "r²SCAN+rVV10", "program": "dft", "known_error": "These runs use's own PAW data, which differ from the ground state's."}, "notes": ["The gradients are for atoms at rest. Vzz is the tensor's principal value of largest size. A coupling is the size of eQVzz/h, for the isotope's tabulated quadrupole moment Q (Stone, IAEA, INDC(NDS)-0833, 2021). A site's number counts its element's sites in the structure's order.", "Spin–orbit coupling is left out, which can move the gradients at and beside Pt and Au. In our tests it moved some heavy elements' by next to nothing, and Bi's in Bi₂Se₃ by over half."], "caution": "Some of these results are doubtful; see the notes after them.", "structure": {"cell": {"a": 4.41, "c": 9.38}, "sites": [["Ba", "2g", 0, 0, 0.2422], ["Pt", "1c", "1/3", "2/3", 0], ["Au", "1f", "2/3", "1/3", 0.5], ["As", "1d", "1/3", "2/3", 0.5], ["As", "1e", "2/3", "1/3", 0]], "relaxed_in": "r²SCAN+rVV10", "starting_structure": "a calculated one from the Open Quantum Materials Database"}, "values": {"sites": {"Ba": {"Vzz_1e21_V_per_m2": -5.84, "asymmetry": 0.0, "isotope": "137Ba", "quadrupole_coupling_size_MHz": 33.3, "highest_NQR_line_MHz": 16.7}, "Pt": {"Vzz_1e21_V_per_m2": null}, "Au": {"Vzz_1e21_V_per_m2": 42.8, "asymmetry": 0.0, "Vzz_axis": "along c", "isotope": "197Au", "quadrupole_coupling_size_MHz": 566, "highest_NQR_line_MHz": 283}, "As1": {"Vzz_1e21_V_per_m2": -19.2, "asymmetry": 0.0, "isotope": "75As", "quadrupole_coupling_size_MHz": 144, "highest_NQR_line_MHz": 72.1}, "As2": {"Vzz_1e21_V_per_m2": -18.0, "asymmetry": 0.0, "isotope": "75As", "quadrupole_coupling_size_MHz": 135, "highest_NQR_line_MHz": 67.5}}}, "ground_state": {"method": "r²SCAN+rVV10", "program": "dft", "energy_above_hull_meV_per_atom": 12, "magnetic_order": "none"}, "notes_on_the_results": {"notes": ["In 10²¹ V/m², Vzz comes out as +24.0 (asymmetry 0.00) at Pt. That isn't given as a value, since it's what is left of large parts that cancel, on which our codes have disagreed.", "By Löwdin's projections in the DFT code, Au's d orbitals hold 9.62 electrons, and dxy + dx²−y² − (dxz + dyz)/2 − dz² is −0.07, with z along the axis of Vzz. These counts move charge from anions to cations, so they compare only between sites with like neighbours, and to about 0.03 electron. A positive imbalance makes Vzz more positive, but uneven p orbitals, which aren't counted, often outweigh it.", "The gradient at Au is less sure than the known error says. Those of linear gold(I) were 11 to 38% too small, and those of square-planar gold(III) up to 1.9 mm/s off, most of all where the measured one is near zero.", "At Ba, As1 and As2, a coarser mesh of k-points may change the gradient by up to a quarter, or by 0.04 × 10²¹ V/m² where it is small."]}, "run_times": {"this_property": ["r²SCAN+rVV10 single point with electric field gradients (6 atoms, 3,249 k-points): 2.4 min on 4 vCPUs (Intel Xeon).", "r²SCAN+rVV10 single point with electric field gradients on a coarser k-mesh as a check (6 atoms, 1,575 k-points): 46 s on 4 vCPUs (Intel Xeon).", "r²SCAN+rVV10 single point (6 atoms, 726 k-points): 22 s on 4 vCPUs (AMD EPYC).", "Together these used 14 vCPU-minutes."]}}